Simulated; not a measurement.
{"formula": "Rb2NaPaSe4", "space_group": "P2/m", "property": "refractive index and optical absorption", "method": {"name": "r²SCAN+rVV10 by independent particles, moved to HSE06's gap, without excitons, local fields, phonons or spin–orbit coupling", "program": "dft", "known_error": "In our tests on 54 crystals with direct gaps over 1.2 eV, it missed the refractive index measured below the gap by 3% on average, while Abbe numbers were about a quarter too high, and absorption near the edge was often only half the measured."}, "notes": ["If p, d or f levels of Pa form a band edge, spin–orbit coupling mixes them, which can brighten a weak or forbidden transition, though not one that parity forbids, and can shrink the spread between polarisations. r²SCAN+rVV10 misplaces the f levels of Pa, so the transitions from or to them are unreliable.", "The onsets share the error of HSE06's gap. In our three tests on gaps that end in an empty f level, HSE06 without spin–orbit coupling lay 0 to 1.1 eV above the measured optical gap.", "Coordinates of k are in the reciprocal axes of the conventional cell.", "The remaining notes are on the crystal's structure and ground state.", "Few compounds of Pa have been made, so a missing competing phase is likelier than usual.", "The gap in r²SCAN+rVV10 is typically 20 to 30% too narrow, by our tests.", "With spin–orbit coupling a gap in r²SCAN+rVV10 is usually too narrow, so it needn't be nearer the real one than the gap without."], "caution": "Some of these results are doubtful; see the notes after them.", "values": {"refractive_index_at_long_wavelengths": 2.24, "electronic_permittivity": 5.01, "refractive_index_at_589_nm": 2.44, "refractive_index_at_589_nm_by_polarisation": {"at 49° from c": 2.23, "along b": 2.53, "at 32° from a": 2.55}, "birefringence_at_long_wavelengths": 0.234, "birefringence_at_589_nm": 0.323, "abbe_number": null, "onset_of_direct_absorption_at_1_per_μm_eV": 2.5, "onset_above_band_gap_eV": 0.21, "onset_of_direct_absorption_at_10_per_μm_eV": 2.76, "direct_absorption_at_589_nm_per_μm": 0, "efficiency_of_an_ideal_solar_cell_0.5_μm_thick_by_direct_absorption_percent": 11.8}, "structure": {"cell": {"a": 7.352, "b": 4.318, "c": 8.166, "beta": 107.24}, "sites": [["Rb", "1a", 0, 0, 0], ["Rb", "1e", 0.5, 0.5, 0], ["Na", "1f", 0, 0.5, 0.5], ["Pa", "1g", 0.5, 0, 0.5], ["Se", "2m", 0.264, 0, 0.6967], ["Se", "2n", 0.2855, 0.5, 0.3057]], "relaxed_in": "r²SCAN+rVV10", "starting_structure": "a calculated one from the Alexandria database"}, "ground_state": {"method": "r²SCAN+rVV10", "program": "dft", "energy_above_hull_meV_per_atom": 19, "magnetic_order": "none"}, "notes_on_the_results": {"notes": ["Every transition is moved up by 0.85 eV, which makes the least direct gap 2.40 eV, as in HSE06. The band gap in HSE06 is 2.30 eV, and without phonons nothing is absorbed between the two.", "The transition across r²SCAN+rVV10's least direct gap, at the zone-boundary point k = (0.5, 0.5, 0), is weak: its Kane energy 2|p|²/m is 0.02 eV, as a mean over polarisations. That is summed over the 2 transitions within about 0.03 eV of the lowest. The first transition at that point whose mean Kane energy is 1 eV or more lies 2.68 eV higher.", "Some polarisation reaches 1 per μm at 2.49 eV, and at 2.71 eV all of them do, a spread of 0.22 eV. The first polarisation lies at 4° from a and the last at 43° from c, 69° apart.", "Up to 9 eV, the mean ε₂, smoothed by 0.1 eV, has peaks of 4.4 at 3.6 eV, 3.4 at 4.3 eV, 6.9 at 5.2 eV and 4.1 at 6.9 eV.", "The mean index rises by 0.3598 from 656 to 486 nm, for an Abbe number of 4.0, which doesn't count, since the crystal absorbs at or near those wavelengths.", "Sunlight (AM1.5G) offers 9.0 mA/cm² above the band gap of 2.30 eV, of which a film 500 nm thick on a mirror, with no reflection at its front, absorbs 6.4 by direct transitions. With only the radiative loss of a perfect absorber with that gap, a film's efficiency would be 11.8%.", "Spin–orbit coupling, which is left out, narrows the least direct gap by 0.22 eV, and may move the onsets by as much."]}, "run_times": {"this_property": ["HSE06 single point with band energies (8 atoms, 72 k-points, bands at 7 k-points): 3.0 min on 16 vCPUs (Intel Xeon).", "r²SCAN+rVV10 single point with independent-particle optics (8 atoms, 72 k-points, 36-point k-mesh for the optics, 108 bands, k·p interpolation between the k-points): 40 s on 4 vCPUs (AMD EPYC).", "r²SCAN+rVV10 single point with independent-particle optics (8 atoms, 72 k-points, 1 k-point for the optics, 28 empty bands): 40 s on 4 vCPUs (Intel Xeon).", "Together these used 54 vCPU-minutes."]}}